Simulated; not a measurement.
{"formula": "C11H17NO", "space_group": "C2", "property": "band gap", "method": {"name": "HSE06, without phonons or spin–orbit coupling, but for the values that name the coupling", "program": "dft", "known_error": "In our tests on crystals of molecules or rare-gas atoms, HSE06's gap was 2 to 4.6 eV narrower than our G₀W₀'s and 3.8 narrower than one measured band gap, though 0.3 above one edge of absorption."}, "notes": ["Coordinates of k are in the reciprocal axes of the conventional cell."], "structure": {"cell": {"a": 16.202, "b": 5.903, "c": 11.077, "beta": 111.15}, "sites": [["C", "4c", 0.0725, 0, 0.3614], ["C", "4c", 0.0869, 0.6193, 0.4375], ["C", "4c", 0.0936, 0.619, 0.1761], ["C", "4c", 0.117, 0.3113, 0.8587], ["C", "4c", 0.1223, 0.1255, 0.9386], ["C", "4c", 0.1572, 0.3042, 0.7671], ["C", "4c", 0.1625, 0.7409, 0.2893], ["C", "4c", 0.1676, 0.9327, 0.9254], ["C", "4c", 0.2027, 0.111, 0.7532], ["C", "4c", 0.2067, 0.9249, 0.8324], ["C", "4c", 0.2504, 0.6082, 0.343], ["H", "4c", 0.0088, 0.9644, 0.2837], ["H", "4c", 0.0216, 0.5772, 0.3652], ["H", "4c", 0.0328, 0.7185, 0.137], ["H", "4c", 0.0584, 0.0524, 0.4467], ["H", "4c", 0.0773, 0.6753, 0.5255], ["H", "4c", 0.0775, 0.4535, 0.2055], ["H", "4c", 0.0821, 0.4628, 0.8681], ["H", "4c", 0.0918, 0.132, 1.0112], ["H", "4c", 0.1056, 0.1392, 0.3326], ["H", "4c", 0.1187, 0.5911, 0.0983], ["H", "4c", 0.1281, 0.4686, 0.4583], ["H", "4c", 0.1538, 0.4509, 0.7063], ["H", "4c", 0.1742, 0.7882, 0.9886], ["H", "4c", 0.179, 0.9031, 0.2554], ["H", "4c", 0.2082, 0.1999, 0.5701], ["H", "4c", 0.2165, 0.8521, 0.537], ["H", "4c", 0.2419, 0.7747, 0.8219], ["O", "4c", 0.2358, 0.3849, 0.3769], ["N", "4c", 0.1308, 0.8022, 0.395]], "relaxed_in": "r²SCAN+rVV10", "starting_structure": "a measured one from the Crystallography Open Database"}, "values": {"band_gap_eV": 5.04, "gap_type": "indirect, but nearly direct", "valence_top_at": "zone-boundary point k = (0, 0, 0.5)", "conduction_bottom_at": "Γ", "least_direct_gap_eV": 5.06, "least_direct_gap_at": "zone-boundary point k = (0, 0, 0.5)", "band_gap_with_spin_orbit_eV": 5.04}, "ground_state": {"method": "r²SCAN+rVV10", "program": "dft", "energy_above_hull_meV_per_atom": 135, "band_gap_eV": 4.0, "magnetic_order": "none"}, "notes_on_the_results": {"notes": ["Spin–orbit coupling doesn't change the gap in r²SCAN on this structure, and so is taken not to change HSE06's.", "The remaining notes are on the crystal's structure and ground state.", "Its volume ends 7% smaller than in the measured structure from which it began. The calculation leaves out thermal and zero-point expansion."]}, "run_times": {"this_property": ["HSE06 single point with band energies (60 atoms, 15 k-points, bands at 6 k-points): 36 s on 16 vCPUs (AMD EPYC).", "r²SCAN single point, 2 runs (60 atoms): 11 s (24 k-points) and 21 s (100 k-points) on 16 vCPUs (AMD EPYC).", "r²SCAN single point with band energies, 2 runs (60 atoms, 24 k-points): 15 s (bands at 21 k-points) and 23 s (bands at 62 k-points) on 16 vCPUs (AMD EPYC).", "r²SCAN+SOC single point with band energies (60 atoms, 24 k-points, with a search for the band edges over many further k-points): 2.1 min on 16 vCPUs (AMD EPYC).", "Together these used 62 vCPU-minutes.", "Of these, the runs added for a study of the band edges with spin–orbit coupling (methods run: r²SCAN, r²SCAN+SOC) used 53 vCPU-minutes.", "A calculation may also rest on runs that weren't added for it."]}}